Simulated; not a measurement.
{"formula": "AgAu4ZnAl2", "space_group": "R-3m", "property": "orbital make-up of the electronic states", "method": {"name": "r²SCAN, with Löwdin's projections of the states", "program": "our DFT code", "known_error": "In our tests on 61 crystals, our DFT code and VASP agreed within 0.05 eV on a centre and 1 point on a share nine times in ten, but another choice of orbitals often changes a share by 10 to 60% of itself, and typically moves a centre by 0.1 eV, or by 0.3 for an early metal's d and 0.7 for a metal's p."}, "notes": ["Our DFT code projects the states on free atoms' orbitals, made orthogonal by Löwdin's method, and our own script averages over energy, so counts and shares are approximate.", "A shell's centre is the mean energy of the middle 80% of its filled states, over all its element's atoms, and its marks are the means around their 10% and 90% points. Its count includes its share of the bonds, so a formally empty shell has one too.", "In our tests against measurement (in arXiv:1505.05245 and arXiv:2007.11150), r²SCAN put the d states of Zn and Cd 1.6 to 3.2 eV too high.", "Energies are from the Fermi level, and states are counted down to −12 eV, or −17 for Zn 3d and Al 3p. A shell may have gaps between its marks, so its centre is a mean and needn't be a level. Weight in a distant band can pull a mark far out, and the centre too.", "Densities of states are of both spins, and are converged to about 5%, except beside narrow peaks and in dips. Those at the Fermi level are averaged over about 0.1 eV, so beside a steep edge they take in its tail.", "These states are calculated without spin–orbit coupling, which would split Au 5d."], "caution": "Some of these results are doubtful; see the notes after them.", "values": {"filled_shells": {"Ag 4d": {"electrons_per_atom": 9.8, "centre_eV": -5.18, "lower_mark_eV": -6.9, "upper_mark_eV": -3.8}, "Au 5d": {"electrons_per_atom": 9.7, "centre_eV": -5.46, "lower_mark_eV": -7.2, "upper_mark_eV": -3.8}, "Zn 3d": {"electrons_per_atom": 10.0, "centre_eV": -8.15, "lower_mark_eV": -8.5, "upper_mark_eV": -6.8}, "Al 3p": {"electrons_per_atom": 2.7, "centre_eV": -4.38, "lower_mark_eV": -8.3, "upper_mark_eV": -0.8}}, "states_at_the_fermi_level_per_eV_per_atom": 0.22, "mean_states_per_eV_per_atom_in_ranges_from_the_fermi_level": {"−1.5 to 0 eV": 0.25, "−0.3 to 0 eV": 0.23, "0 to 0.3 eV": 0.23, "0 to 1.5 eV": 0.25}, "shares_at_the_fermi_level_percent": {"Al 3p": 36, "Au 5d": 14, "Ag 4d": 3, "the rest": 47}, "states_at_the_fermi_level_per_eV_per_atom_of_its_element": {"Ag 4d": 0.046, "Au 5d": 0.063, "Zn 3d": 0.006, "Al 3p": 0.32}}, "structure": {"cell": {"a": 4.5, "c": 22.254}, "sites": [["Ag", "3a", 0, 0, 0], ["Au", "6c", 0, 0, 0.1306], ["Au", "6c", 0, 0, 0.3817], ["Zn", "3b", 0, 0, 0.5], ["Al", "6c", 0, 0, 0.2537]], "relaxed_in": "r²SCAN", "starting_structure": "a calculated one from the Alexandria database"}, "ground_state": {"method": "r²SCAN", "program": "our DFT code", "energy_above_hull_meV_per_atom": 50, "magnetic_order": "none"}, "notes_on_the_results": {"notes": ["Within 1.5 eV of the Fermi level the density of states, per eV and atom and averaged over about 0.1 eV, is highest (0.30) at +1.35 eV. Within 1.5 eV of the Fermi level it is lowest (0.21) at +0.75 eV.", "The rest of the states lies in shells that aren't named, such as most elements' outer s, or in no orbital, as between the atoms. At the Fermi level it is so large that the named shells are a poor description. Most metals' empty p shells aren't projected on, so their neighbours' counts and shares take in part of that weight."]}, "run_times": {"this_property": ["Our DFT code, r²SCAN single point with density of states (8 atoms, 9×9×9 k-mesh, 17×17×17 k-mesh for the density of states): 23 s on 16 vCPUs (AMD EPYC)."]}}